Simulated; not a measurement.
{"formula": "Y2AuB2", "space_group": "Cmmm", "property": "Bader charges", "method": {"name": "r²SCAN, with Bader's analysis of the density", "program": "our DFT code", "known_error": "In our tests on over 100 crystals, our DFT code's and VASP's mean charges of an element differed by 0.01 e in the median, and by about 0.3 e at most, in perchlorates, where our DFT code's match a calculation with all the electrons."}, "notes": ["A Bader charge is not an oxidation state: in a salt it's usually smaller, and in an alloy it also counts how the atoms share the space.", "Our own script averages the atoms' charges, and gives any maximum of the density on a bond between two like atoms of a non-metal or metalloid to those atoms.", "Electrons between the atoms, as in an electride, count as an atom's unless the density has a maximum there.", "The values leave out spin–orbit coupling."], "caution": "The crystal's structure or ground state is in some doubt; see the notes after the results.", "values": {"mean_charges_e": {"Y": 1.65, "Au": -1.38, "B": -0.96}, "mean_basin_volumes_Å3": {"Y": 14.8, "Au": 28.5, "B": 13.1}}, "structure": {"cell": {"a": 3.206, "b": 14.534, "c": 3.616}, "sites": [["Y", "4i", 0, 0.1362, 0], ["Au", "2c", 0.5, 0, 0.5], ["B", "4j", 0, 0.2691, 0.5]], "relaxed_in": "r²SCAN", "starting_structure": "a calculated one from the Open Quantum Materials Database"}, "ground_state": {"method": "r²SCAN", "program": "our DFT code", "energy_above_hull_meV_per_atom": 102, "magnetic_order": "ferromagnetic", "kind_of_order_is_decided_in_this_method": false}, "notes_on_the_results": {"notes": ["The remaining notes are on the crystal's structure and ground state.", "The magnetic order is undecided, since the lowest states are too close to rank with confidence. DFT often gives a metal weak moments that the real one lacks, so this one's may not be real."]}, "run_times": {"this_property": ["Our DFT code, r²SCAN single point with Bader charges (5 atoms, 1,050 k-points, spin-polarised): 46 s on 4 vCPUs (AMD EPYC)."]}}